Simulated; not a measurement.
{"formula": "La2AgAl7", "space_group": "P-4m2", "property": "optical response and colour of a metal", "method": {"name": "r²SCAN", "program": "dft", "known_error": "In our tests on 21 metals, its reflectance near 633 nm missed the measured one by 4 percentage points in the median, but by 19 to 28 in copper, TiN and AuAl₂, and in an earlier test by 38 in VN."}, "notes": ["The spectrum is that of independent particles, without local fields or spin–orbit coupling. The free electrons' damping isn't calculated, but taken as 0.1 eV. The transitions between bands are smeared by 0.1 eV, and their lifetimes, which would smooth peaks and dips, are left out.", "A reflectance is a flat surface's at normal incidence, and the colour is that of its mirror reflection in daylight. They and ε are means over polarisations. The film is free-standing and has that mean ε, and the sunlight is AM1.5G. The sphere is far smaller than the wavelength, and a value for a range is a mean over photon energy. The dip is the lowest clear local minimum from 390 to 750 nm, and its place is only rough.", "r²SCAN misplaces the f levels of La, so the transitions from or to them are unreliable.", "The lowest plasmon is taken as the first energy at which ε₁ rises through zero with an ε₂ under 2, or under 5 if that zero is sharp. The strongest peak of energy loss can lie far higher. Over 8 eV ε₁ often grazes zero, so the plasmon can be many eV wide, and another zero could have counted. Its energy hasn't been tested against measurement."], "caution": "The crystal's structure or ground state is in some doubt; see the notes after the results.", "values": {"unscreened_plasma_energy_of_free_electrons_eV": 2.48, "least_unscreened_plasma_energy_over_polarisations_eV": 2.12, "polarisation_of_plasmon_and_onset": "across c", "lowest_plasmon_eV": 13.24, "interband_onset_eV": null, "reflectance_percent": {"450 nm": 59, "550 nm": 62, "633 nm": 63, "650 nm": 63}, "permittivity_at_633_nm": {"ε1": -5.3, "ε2": 31}, "dip_in_reflectance": {"wavelength_nm": 470, "reflectance_percent": 57}, "interband_ε2": {"0.5 eV": 77, "0.75 eV": 56, "1 eV": 42, "1.25 eV": 39, "1.5 eV": 35, "2 eV": 29, "3 eV": 17, "5 eV": 7.1}, "plasmonic_quality_−ε1/ε2_at_633_nm": 0.17, "colour_CIELAB": {"L*": 83, "a*": 1, "b*": 3, "C*": 3}, "sunlight_absorbed_by_an_opaque_piece_percent": 37, "daylight_through_a_10_nm_film_percent": 17, "width_of_hyperbolic_range_eV": 0.0, "absorption_of_a_small_sphere_in_water_um2_per_um3": {"400 to 700 nm": 12, "700 to 1350 nm": 3.8}, "mean_interband_ε2_from_800_to_2500_nm": 47}, "structure": {"cell": {"a": 4.37, "c": 11.068}, "sites": [["La", "2g", 0, 0.5, 0.2529], ["Ag", "1a", 0, 0, 0], ["Al", "1b", 0.5, 0.5, 0], ["Al", "1c", 0.5, 0.5, 0.5], ["Al", "1d", 0, 0, 0.5], ["Al", "2g", 0, 0.5, 0.6367], ["Al", "2g", 0, 0.5, 0.8675]], "relaxed_in": "r²SCAN", "starting_structure": "a calculated one from the Open Quantum Materials Database"}, "ground_state": {"method": "r²SCAN", "program": "dft", "energy_above_hull_meV_per_atom": 12, "magnetic_order": "none"}, "notes_on_the_results": {"notes": ["The free electrons' plasma energy is 2.48 eV (2.6 across c and 2.1 along c). The plasmon is given for light polarised across c, where the crystal conducts best. That polarisation's ε₁ first rises through zero at 0.98 eV, but with an ε₂ of 41 that is too damped to count as a plasmon. The lowest zero that is sharp, or has little loss, is the plasmon at 13.24 eV.", "For light polarised across c, the ε₂ of the transitions between bands is already over 1 at 0.3 eV, the lowest energy that is looked at, so no onset is given. A clear window, in which it stays under 1 just above the plasmon, is looked for only where the plasmon lies under 5 eV.", "At 633 nm, depending on the polarisation, it reflects 65% across c and 61% along c, a contrast of 4 points.", "The absorption of a small sphere of it in water has no strong, clear peak between 0.5 and 5 eV, but rises to 70 μm² per μm³ by 5 eV. The sphere's plasmon needs ε₁ near −3.5 and a small ε₂.", "From 0.3 eV, the lowest energy that is looked at, to 0.98 eV, ε₁ is negative for one polarisation and positive for another, and that is the widest of several such stretches. But to count as hyperbolic it has to be larger in size than ε₂ in both, and no such range is 0.05 eV wide. Within that stretch it comes nearest at 0.33 eV, where ε is −39 + 146i across c and 21 + 74i along c.", "The remaining notes are on the crystal's structure and ground state.", "The crystal lies 12 meV per atom above another structure of this formula, one built by analogy with a form of La₂CuAl₇, in space group P4mm."]}, "run_times": {"this_property": ["r²SCAN single point with independent-particle optics (10 atoms, 294 k-points, 147-point k-mesh for the optics, 117 bands, k·p interpolation between the k-points): 77 s on 4 vCPUs (Intel Xeon)."]}}